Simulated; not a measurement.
{"formula": "MnP3O9", "space_group": "P-1", "property": "altermagnetism and spin splitting", "method": {"name": "r²SCAN+U (U = 1.7 eV on Mn)", "program": "dft", "known_error": "Its classing of a given order agreed with a second analysis for all 137 antiferromagnets in our tests, so it is as sure as the calculated order and structure."}, "notes": ["The remaining notes are on the crystal's structure and ground state.", "In our tests on oxides, the gap in r²SCAN with a U missed measured ones by 0.5 eV on average, and was about as often too wide as too narrow.", "r²SCAN+U can choose the wrong magnetic order, or give one to a crystal that really has none."], "caution": "The crystal's structure or ground state is in some doubt; see the notes after the results.", "structure": {"cell": {"a": 6.936, "b": 7.1, "c": 6.87, "alpha": 85.65, "beta": 89.4, "gamma": 73.91}, "sites": [["Mn", "2i", 0.0867, 0.1371, 0.1551], ["P", "2i", 0.0193, 0.2272, 0.648], ["P", "2i", 0.2388, 0.4483, 0.8732], ["P", "2i", 0.3969, 0.7567, 0.3252], ["O", "2i", 0.0621, 0.0678, 0.8165], ["O", "2i", 0.0832, 0.1677, 0.4516], ["O", "2i", 0.1175, 0.3942, 0.7005], ["O", "2i", 0.1641, 0.6663, 0.8889], ["O", "2i", 0.2117, 0.6597, 0.3486], ["O", "2i", 0.2275, 0.3226, 0.0555], ["O", "2i", 0.3268, 0.9362, 0.1796], ["O", "2i", 0.4902, 0.7671, 0.5106], ["O", "2i", 0.4609, 0.4075, 0.8049]], "relaxed_in": "r²SCAN+U (U = 1.7 eV on Mn)", "starting_structure": "a calculated one from the Materials Project"}, "values": {"is_altermagnet": false, "largest_spin_moment_within_a_sphere_μB": 3.3}, "ground_state": {"method": "r²SCAN+U", "program": "dft", "energy_above_hull_meV_per_atom": 52, "magnetic_order": "antiferromagnetic"}, "notes_on_the_results": {"notes": ["In the calculated order, spins are parallel out to 3.43 Å, and opposed in all of the Mn–Mn pairs at 5.24 Å and in all at 5.95 Å. The real crystal's pattern can be another.", "It isn't an altermagnet, since a translation takes one spin's atoms to the other's, which makes the two spins' bands the same at every k-point. None of the orders that were searched is one.", "The remaining notes are on the crystal's structure and ground state.", "The crystal lies 52 meV per atom above another structure of this formula, one from the Materials Project in space group Pccn."]}}